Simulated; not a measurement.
{"formula": "Zn2GeSiAs4", "space_group": "I-42m", "property": "piezoelectric response", "method": {"name": "r²SCAN, from the Berry phases and stresses of strained cells, the Born charges and the vibrations at Γ, at 0 K", "program": "dft", "known_error": "In our tests of r²SCAN on three crystals like wurtzite, d₃₃ was 2 to 20% from the measured one, and a soft crystal's coefficients, or those whose electrons' and atoms' parts largely cancel, can be much further off."}, "caution": "Some of these results are doubtful; see the notes after them.", "values": {"largest_longitudinal_e_C_per_m2": null, "largest_longitudinal_d_pC_per_N": null, "largest_shear_d_pC_per_N": null, "size_of_hydrostatic_d_pC_per_N": null, "largest_longitudinal_g_mV_m_per_N": null, "largest_thickness_coupling_k2_percent": null, "largest_shear_thickness_coupling_k2_percent": null, "largest_clamped_film_e31f_C_per_m2": null, "largest_harvesting_figure_GPa": null, "e_C_per_m2": null, "d_pC_per_N": null}, "structure": {"cell": {"a": 5.563, "c": 11.353}, "sites": [["Zn", "4d", 0, 0.5, 0.25], ["Ge", "2a", 0, 0, 0], ["Si", "2b", 0, 0, 0.5], ["As", "8i", 0.2434, 0.2434, 0.3743]], "relaxed_in": "r²SCAN", "starting_structure": "a calculated one from the Alexandria database"}, "ground_state": {"method": "r²SCAN", "program": "dft", "energy_above_hull_meV_per_atom": 35, "magnetic_order": "none"}, "notes_on_the_results": {"notes": ["No reliable coefficients were found. A strained cell's Berry phase couldn't be found, as happens where a gap nearly closes.", "Its numbers would have been too unsure to count in any case. In r²SCAN the gap is only 0.06 eV, under our limit of 0.1 eV, below which the response to a field may not be converged.", "The remaining notes are on the crystal's structure and ground state.", "In r²SCAN, a gap as narrow as this crystal's is often half the real one, or less."]}, "run_times": {"this_property": ["r²SCAN DFPT Γ-point phonons, permittivity and Born charges with their ground state (8 atoms, 245 k-points, 11×11×11 k-mesh for the density and further k-points of its own for the field's response): 2.8 min on 16 vCPUs (AMD EPYC).", "r²SCAN single point with Berry-phase polarisation (8 atoms, 8×8×8 k-mesh): 63 s on 4 vCPUs (AMD EPYC).", "r²SCAN single point with Berry-phase polarisation, stopped by an error, 2 runs (8 atoms, 8×8×8 k-mesh): 17 to 39 s each on 16 vCPUs (AMD EPYC).", "Together these used 63 vCPU-minutes."]}}